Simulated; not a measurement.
{"material": "amorphous Sc₀.₈Hf₀.₂O₁.₆ on GaN", "family": "amorphous insulators on GaN and silicon carbide", "design": {"channel": "GaN", "host": "Sc", "guest": "Hf", "share": 0.2, "nitrogen": 0}, "what": "one cell of amorphous Sc₀.₈Hf₀.₂O₁.₆", "formula": "Hf8Sc32O64", "method": "Quenched from the melt with the learned potential PET-MAD, which also gave the vibrations, and relaxed with its cell in r²SCAN (our DFT code). The gap with vibrations is from one snapshot, so its difference from the gap at rest is noisy. A gap is at Γ. It passes over one filled level for every 20 anions, and up to as many empty ones that are spread over fewer than ten atoms. Our DFT code is version 0.2.0, and VASP is version 6.6.1, in our patched build r10. PET-MAD gives forces in two ways, as the gradient of its energy and by a quicker direct prediction, which needn't agree with it. This cell was quenched with the gradient, and the glasses in the method's own check against measurements with the direct forces. The optical permittivity is from r²SCAN in VASP.", "check_against_measurements": {"summary": "Barriers for holes were compared with 18 photoemission values from three groups, mostly of simple oxides on GaN. A change of insulator within one group's values was 0.63 eV off, against 1.03 eV for predicting no change, but among the metal oxides alone it was hardly better than predicting no change. Barriers for electrons failed the same check (1.6 eV off, no better than no change), and oxynitrides, the interface's own dipole and the other properties are unchecked.", "properties": {"barrier for holes": {"bar": "missed, with an error in a change of 0.63 eV, where 0.5 was allowed and predicting no change gives 1.03", "least_change_taken_as_resolved": "0.65 eV"}}, "failed": {"barrier for electrons": "an error in a change of 1.63 eV, against a bar of 0.50 and 1.60 for predicting no change"}}, "known_limit": "Against 12 measured cases on GaN and SiC, ten of this method's conduction edges were within about 0.8 eV, as often high as low. MgO's was about 3 eV too low, and that of an oxide of Al and Ti 1.5 eV too high. So a change in the barrier for electrons between insulators was no better than predicting none.", "caveats": ["By our own rule, a cell is partly crystallised if its cations' strongest Bragg peak is over half a perfect crystal's. Glassy ones have 0.15 to 0.4 of it, and some lie between.", "The hybrid's gaps of these glasses can miss those of real films by about 2 eV either way. Silica's is 9.9 eV against a measured 8.9 (Afanas'ev and Stesmans, 2000), and MgO's barriers on GaN are 2.3 eV for holes and 0.1 for electrons, against a measured 1.2 and 2.8 (Supardan and colleagues, 2019)."], "quench_ps": 14.1, "partly_crystallised": false, "density_g_cm3": 5.009, "optical_permittivity_zz": 4.331, "gap_ev": {"r2scan": 4.328, "hse06": 5.485, "dielectric_dependent_pbe0": 6.06, "dielectric_dependent_pbe0_with_vibrations": 5.634}, "cations": {"Hf": {"anions_around": 6.25, "median_bond_angstrom": 2.092}, "Sc": {"anions_around": 6.156, "median_bond_angstrom": 2.137}}, "largest_force_left_ev_angstrom": 0.048, "structure_from_learned_potential": {"lattice_angstrom": [[10.903, 0.0, 0.0], [0.0, 10.903, 0.0], [0.0, 0.0, 10.903]], "sites_fractional": [["O", 0.5372, 0.3823, 0.9566], ["Sc", 0.6218, 0.2397, 0.5733], ["Sc", 0.5605, 0.4967, 0.2885], ["O", 0.0148, 0.3919, 0.7165], ["Hf", 0.0181, 0.0109, 0.6975], ["O", 0.2313, 0.8008, 0.9822], ["O", 0.891, 0.883, 0.6504], ["Hf", 0.6068, 0.8775, 0.9842], ["O", 0.6373, 0.9372, 0.8147], ["O", 0.2378, 0.1996, 0.4314], ["Sc", 0.0913, 0.5574, 0.6251], ["O", 0.4846, 0.0783, 0.2798], ["O", 0.3787, 0.8425, 0.7461], ["O", 0.668, 0.5657, 0.4552], ["Sc", 0.6014, 0.575, 0.9449], ["Sc", 0.1299, 0.895, 0.1223], ["O", 0.9795, 0.791, 0.0649], ["O", 0.5225, 0.1675, 0.7413], ["Sc", 0.1579, 0.2874, 0.8162], ["O", 0.4858, 0.6762, 0.3093], ["O", 0.7691, 0.4846, 0.9811], ["Sc", 0.4276, 0.2451, 0.3143], ["O", 0.1932, 0.4739, 0.4887], ["Sc", 0.8027, 0.9701, 0.4958], ["O", 0.9565, 0.6509, 0.7566], ["O", 0.7399, 0.5028, 0.2247], ["O", 0.2314, 0.6772, 0.2332], ["O", 0.1873, 0.1095, 0.7597], ["O", 0.0633, 0.1793, 0.2777], ["O", 0.9023, 0.0848, 0.8174], ["Sc", 0.1254, 0.556, 0.1266], ["Sc", 0.3017, 0.6311, 0.4077], ["Sc", 0.2761, 0.9606, 0.8711], ["O", 0.2938, 0.5648, 0.0246], ["O", 0.5523, 0.3278, 0.2059], ["O", 0.1568, 0.9883, 0.5523], ["O", 0.0308, 0.8839, 0.2986], ["Sc", 0.1419, 0.3435, 0.3589], ["O", 0.4805, 0.7334, 0.9693], ["Sc", 0.8905, 0.1494, 0.9969], ["Sc", 0.7063, 0.1216, 0.7959], ["O", 0.7433, 0.9799, 0.0574], ["O", 0.8211, 0.0287, 0.3221], ["O", 0.9953, 0.0331, 0.0992], ["O", 0.2188, 0.0423, 0.029], ["Sc", 0.9014, 0.2887, 0.5896], ["Hf", 0.8647, 0.9176, 0.1768], ["O", 0.4094, 0.5871, 0.555], ["Sc", 0.0006, 0.7202, 0.3844], ["Sc", 0.8778, 0.2055, 0.3195], ["Hf", 0.8291, 0.705, 0.6331], ["O", 0.4558, 0.2361, 0.4945], ["Sc", 0.8358, 0.4816, 0.3812], ["Sc", 0.3434, 0.6738, 0.8553], ["O", 0.4752, 0.8698, 0.1649], ["Sc", 0.4538, 0.3232, 0.8018], ["O", 0.6066, 0.8912, 0.4468], ["O", 0.3313, 0.2213, 0.1511], ["Sc", 0.3875, 0.3946, 0.0677], ["Sc", 0.3684, 0.4041, 0.5364], ["O", 0.0019, 0.5662, 0.9821], ["O", 0.923, 0.581, 0.5232], ["O", 0.1184, 0.8778, 0.7798], ["O", 0.3327, 0.8031, 0.4494], ["Sc", 0.1338, 0.0369, 0.3744], ["Sc", 0.4434, 0.9202, 0.3675], ["O", 0.7242, 0.2121, 0.9493], ["O", 0.974, 0.5863, 0.2588], ["Hf", 0.3854, 0.0405, 0.1257], ["O", 0.5101, 0.5497, 0.1163], ["O", 0.5375, 0.3945, 0.6386], ["Sc", 0.1408, 0.2067, 0.1049], ["Hf", 0.3975, 0.6968, 0.1375], ["Sc", 0.8878, 0.4902, 0.8382], ["Hf", 0.574, 0.5732, 0.6356], ["Sc", 0.2471, 0.8344, 0.6032], ["Sc", 0.6927, 0.3395, 0.0789], ["O", 0.7148, 0.7206, 0.9848], ["O", 0.1923, 0.6323, 0.7649], ["O", 0.1328, 0.7076, 0.5142], ["O", 0.94, 0.1113, 0.5437], ["Sc", 0.6658, 0.7378, 0.3687], ["O", 0.7424, 0.5587, 0.7302], ["O", 0.4825, 0.5667, 0.7986], ["Sc", 0.0667, 0.7263, 0.8881], ["O", 0.4479, 0.9972, 0.9597], ["O", 0.408, 0.9926, 0.5555], ["O", 0.3013, 0.3186, 0.9219], ["O", 0.9701, 0.3533, 0.417], ["Hf", 0.5507, 0.9197, 0.6483], ["O", 0.6395, 0.7538, 0.6359], ["O", 0.7547, 0.3006, 0.4463], ["O", 0.8313, 0.7826, 0.4542], ["O", 0.2955, 0.314, 0.6801], ["Sc", 0.3069, 0.1402, 0.5935], ["O", 0.7724, 0.763, 0.2219], ["O", 0.7623, 0.274, 0.6969], ["Sc", 0.8413, 0.6272, 0.1018], ["O", 0.6783, 0.0531, 0.6028], ["O", 0.0414, 0.2581, 0.9615], ["O", 0.8403, 0.2548, 0.155], ["O", 0.3857, 0.4361, 0.3474], ["O", 0.2596, 0.9701, 0.2537], ["O", 0.1621, 0.3897, 0.1798]]}, "structure_after_r2scan": {"lattice_angstrom": [[10.679, -0.181, 0.324], [-0.181, 11.158, 0.008], [0.324, 0.008, 10.836]], "sites_fractional": [["O", 0.5321, 0.3841, 0.9543], ["Sc", 0.6213, 0.2331, 0.5742], ["Sc", 0.5607, 0.4968, 0.2851], ["O", 0.0115, 0.398, 0.7178], ["Hf", 0.0193, 0.0134, 0.6968], ["O", 0.2248, 0.8068, 0.9789], ["O", 0.8938, 0.883, 0.6494], ["Hf", 0.6104, 0.8725, 0.9794], ["O", 0.6391, 0.9285, 0.8056], ["O", 0.2369, 0.2005, 0.4359], ["Sc", 0.0884, 0.5612, 0.6231], ["O", 0.4945, 0.079, 0.2746], ["O", 0.3803, 0.848, 0.7466], ["O", 0.6667, 0.5559, 0.4515], ["Sc", 0.6024, 0.5737, 0.9353], ["Sc", 0.1262, 0.9031, 0.1253], ["O", 0.9744, 0.7927, 0.07], ["O", 0.5127, 0.1683, 0.7452], ["Sc", 0.1486, 0.2878, 0.815], ["O", 0.4855, 0.6703, 0.3105], ["O", 0.7656, 0.4872, 0.9806], ["Sc", 0.432, 0.2399, 0.3129], ["O", 0.1929, 0.4739, 0.4929], ["Sc", 0.8086, 0.9682, 0.4949], ["O", 0.9558, 0.6578, 0.7574], ["O", 0.7448, 0.4968, 0.2226], ["O", 0.2305, 0.6731, 0.2429], ["O", 0.183, 0.1132, 0.7578], ["O", 0.0718, 0.1831, 0.2715], ["O", 0.8945, 0.0854, 0.8141], ["Sc", 0.1239, 0.5573, 0.1253], ["Sc", 0.307, 0.6352, 0.4168], ["Sc", 0.2808, 0.9636, 0.8719], ["O", 0.2928, 0.5732, 0.0226], ["O", 0.5553, 0.3318, 0.205], ["O", 0.1642, 0.981, 0.5512], ["O", 0.0259, 0.8877, 0.2998], ["Sc", 0.1579, 0.345, 0.3522], ["O", 0.4828, 0.7313, 0.9658], ["Sc", 0.8795, 0.1379, 0.9993], ["Sc", 0.6981, 0.1183, 0.7954], ["O", 0.7437, 0.9752, 0.0581], ["O", 0.824, 0.0328, 0.3231], ["O", 0.991, 0.029, 0.0974], ["O", 0.2248, 0.0449, 0.0317], ["Sc", 0.9076, 0.2868, 0.5845], ["Hf", 0.856, 0.9146, 0.1819], ["O", 0.4148, 0.5746, 0.5506], ["Sc", 0.0083, 0.7219, 0.3789], ["Sc", 0.8807, 0.2087, 0.3126], ["Hf", 0.8299, 0.7096, 0.6353], ["O", 0.4593, 0.2417, 0.4918], ["Sc", 0.8392, 0.4811, 0.3793], ["Sc", 0.3396, 0.6767, 0.8594], ["O", 0.4736, 0.8677, 0.1645], ["Sc", 0.4476, 0.3223, 0.8051], ["O", 0.6124, 0.8954, 0.4437], ["O", 0.3368, 0.2179, 0.1531], ["Sc", 0.379, 0.3968, 0.0753], ["Sc", 0.3669, 0.4008, 0.5345], ["O", 0.0027, 0.5723, 0.9812], ["O", 0.921, 0.5832, 0.525], ["O", 0.1143, 0.886, 0.7845], ["O", 0.3599, 0.7971, 0.4794], ["Sc", 0.1273, 0.0457, 0.3818], ["Sc", 0.4452, 0.9284, 0.3739], ["O", 0.7123, 0.2021, 0.9532], ["O", 0.9711, 0.5909, 0.2574], ["Hf", 0.391, 0.04, 0.1277], ["O", 0.5087, 0.5489, 0.1151], ["O", 0.5408, 0.3892, 0.6409], ["Sc", 0.1481, 0.2109, 0.093], ["Hf", 0.4016, 0.6953, 0.1422], ["Sc", 0.8877, 0.4989, 0.8373], ["Hf", 0.5738, 0.5634, 0.6361], ["Sc", 0.2354, 0.8235, 0.6189], ["Sc", 0.6935, 0.3373, 0.0731], ["O", 0.7194, 0.7197, 0.9818], ["O", 0.1965, 0.6569, 0.7487], ["O", 0.1364, 0.7076, 0.5081], ["O", 0.9545, 0.1113, 0.5377], ["Sc", 0.6603, 0.7334, 0.387], ["O", 0.7338, 0.5665, 0.7418], ["O", 0.4721, 0.5638, 0.7993], ["Sc", 0.0586, 0.738, 0.8929], ["O", 0.454, 0.9907, 0.9594], ["O", 0.4218, 0.0068, 0.5522], ["O", 0.2851, 0.3151, 0.9329], ["O", 0.978, 0.358, 0.409], ["Hf", 0.547, 0.9109, 0.6418], ["O", 0.6367, 0.7465, 0.6199], ["O", 0.7607, 0.2968, 0.4469], ["O", 0.8362, 0.7817, 0.4542], ["O", 0.2942, 0.3146, 0.6836], ["Sc", 0.3101, 0.14, 0.595], ["O", 0.7589, 0.7592, 0.2267], ["O", 0.7614, 0.2686, 0.6946], ["Sc", 0.8351, 0.6292, 0.1041], ["O", 0.6806, 0.0517, 0.6028], ["O", 0.0333, 0.2502, 0.9622], ["O", 0.8363, 0.2524, 0.151], ["O", 0.3753, 0.4239, 0.34], ["O", 0.2604, 0.9704, 0.2613], ["O", 0.1722, 0.3944, 0.1694]]}, "run_times": ["r²SCAN and HSE06 on the channel's crystal in our DFT code (4 atoms): 11 s on 16 vCPUs (Intel Xeon).", "melt and quench of the insulator on the channel with PET-MAD, 10 runs (281 atoms): 545 to 2,305 s each on 16 vCPUs (AMD EPYC, Intel Xeon).", "r²SCAN relaxation of the stack in our DFT code, 10 runs (371 atoms): 350 to 603 s each on 16 vCPUs (AMD EPYC, Intel Xeon).", "melt, quench and vibrations of the glass with PET-MAD, on its energy's gradient, 6 runs (104 atoms): 3,239 to 3,490 s each on 4 vCPUs (AMD EPYC).", "r²SCAN relaxation of the glass in our DFT code, 6 runs (104 atoms): 71 to 275 s each on 16 vCPUs (AMD EPYC, Intel Xeon).", "levels of the glass in our DFT code, once with HSE06 and twice with dielectric-dependent PBE0, 6 runs (104 atoms): 280 to 722 s each on 16 vCPUs (AMD EPYC, Intel Xeon)."]}